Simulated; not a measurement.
{"fragment": "O3", "formula": "O3", "covered_by": "(Cp)*, 3 in the cell, or 1.9 a nm²", "abbreviations": {"Cp": "cyclopentadienyl, C5H5"}, "face": "Ru(0001)", "about": "Part of a network of reactions for the thermal atomic layer deposition of Ru on itself. The slab was cut from the crystal at rev-vdW-DF2's lattice (a = 2.711, c = 4.276 Å), and is 6.4 Å thick, with its lowest 50% of atoms held. In rev-vdW-DF2's tests of this slab with Cl, CO and an adatom, a finer k-mesh than the energies' moved an energy of adsorption by up to 0.01 eV (0.5%), a wider cell (where the site was the same) by 0.01 eV (0.6%), and more held layers by 0.07 eV (3.3%), where the percentages are of those energies' mean size.", "method": "Plane-wave PAW DFT in our DFT code. rev-vdW-DF2 made the structures and vibrations, from starts that learned potentials proposed, and r²SCAN+rVV10, optB88-vdW and RPBE are single points on those structures. optB88-vdW is close kin to rev-vdW-DF2, so their agreement shows little. RPBE has no dispersion, so it binds large fragments too weakly, to the slab and to each other. A star marks what is adsorbed. Energies are electronic, with no zero-point energy unless they say so. PET-MAD ran with D3 dispersion. The slab is Ru100, with its lowest 50 atoms held, in a cell of 1.59 nm² by 25 Å, with a dipole correction. Its k-mesh is 2×2 shifted for structures and 3×3 shifted for energies, which are extrapolated from a Gaussian smearing of 0.2 eV. Each energy had a search for lower electronic states. rev-vdW-DF2's also tested for a magnet, and the other methods have spin only where it found one. In a bond or a structure the slab's atoms are marked (s) and the layer's (l), and z is from the slab's highest atom under the layer alone. Atoms count as bonded within 1.22 times the sum of their covalent radii plus 0.1 Å, and hollows of different stacking aren't told apart. The layer's copies are spectators, and whatever the equation names is added to them. Every structure has that same count, which stay whole on the slab but are arranged anew, and its energy is taken against the layer alone, as its own search arranged it, which needn't be the lowest way. What is added can squeeze the spectators into the rest of a small cell, which can cost more than on a wide face at this coverage. Only a metal atom that is added, bare or in a complex, may bond to spectators, and not if one of its ligands is their like. Any other bond to one counts as another species, and so as another step. Whether such a layer would form, or last at a process's temperature, isn't tested here.", "the_layer_alone_in_rev-vdW-DF2": {"copies_by_their_bonds": {"C to 1 Ru (×5)": 3}}, "known_errors": ["Against 9 binding energies of H, O and small molecules on Ru, Rh and Ir, derived from measurements, the mean absolute error was 0.33 eV (29% of the mean size) in rev-vdW-DF2, 0.49 (43%) in r²SCAN+rVV10, 0.33 (29%) in optB88-vdW and 0.29 (25%) in RPBE. In rev-vdW-DF2, all of them were too strong. RPBE's error is mostly that of NH₃ and two alkanes, which it binds too weakly or not at all. In rev-vdW-DF2, 7 differences between them of over 0.2 eV (0.61 on average) were 25% off, and 100% had the right sign. So rev-vdW-DF2 missed our pass mark (0.2 eV and 25%, with differences under 50% off and 85% right in sign). Trends between faces are barely tested. No measured case had a halogen, a precursor or a large ligand, or was on Mo or a compound.", "That check is of clean faces. Among spectators only two values were checked, water's binding among O on Ru and CO's barrier to burning among O on Rh (with 0.44 of a layer, against the measured 0.5), and the mean absolute error was 0.18 eV (20% of the mean size) in rev-vdW-DF2, 0.33 (37%) in r²SCAN+rVV10, 0.18 (21%) in optB88-vdW and 0.27 (30%) in RPBE. These are too few for a pass.", "A lower arrangement may exist. A fragment that is no step's reactant has seldom had such a start.", "Of 161 random states and tops on covered faces, a search twice as long from another seed found one lower by over 0.1 eV for 29 (18%), by 1.12 eV at most, and only a higher one for 25. It found one for 1 of the 2 that had none.", "In 14 random cases with no spin in the narrower cells, VASP's r²SCAN+rVV10 gave the saddles' heights over their two ends within 0.008 eV of this program's on average (1.0% of their mean size), and 0.04 eV at worst."], "search": "The learned potential PET-MAD relaxed 56 starts, and then 48 changes to the lowest. The starts brought the free molecule down onto the layer or into a hole in it, or took its poses from the clean face, so a lower form may lie behind a barrier. Some were set aside, as it broke up (45 starts). Another learned potential relaxed the lowest again. DFT relaxed 4 of the proposed structures.", "outcome": "No minimum was found in which it and the layer both stay whole, with no bond between them that would count as another species. In rev-vdW-DF2 the lowest of the starts that broke gave 3 O*.", "run_times": ["a search for a fragment's layers with the learned potential PET-MAD (180 atoms): 3,117 s on 16 vCPUs (AMD EPYC).", "anneals by molecular dynamics, and relaxations with a learned potential, and not DFT (130 atoms): 112 s on one shared H100.", "relaxations with a learned potential, and not DFT, 2 runs (130 to 133 atoms): 1 to 4 s each on one shared H100.", "rev-vdW-DF2 relaxation of a slab in our DFT code, 11 runs (130 to 133 atoms): 353 to 5,308 s each on 16 vCPUs (AMD EPYC, Intel Xeon).", "rev-vdW-DF2 single point on a slab in our DFT code, with a search for lower electronic states, 5 runs (130 to 133 atoms): 76 to 3,094 s each on 16 vCPUs (AMD EPYC, Intel Xeon).", "a search for a fragment's poses with the learned potential PET-MAD (103 atoms): 929 s on 16 vCPUs (AMD EPYC).", "a search for a fragment's poses among spectators with the learned potential PET-MAD (133 atoms): 1,889 s on 16 vCPUs (Intel Xeon).", "r²SCAN+rVV10 single point on a slab in our DFT code, with a search for lower electronic states, 2 runs (130 atoms): 433 to 556 s each on 16 vCPUs (AMD EPYC, Intel Xeon).", "optB88-vdW single point on a slab in our DFT code, with a search for lower electronic states, 2 runs (130 atoms): 99 to 132 s each on 16 vCPUs (AMD EPYC).", "RPBE single point on a slab in our DFT code, with a search for lower electronic states, 2 runs (130 atoms): 92 to 126 s each on 16 vCPUs (AMD EPYC).", "rev-vdW-DF2 relaxation with a molecule's height held in our DFT code, with the learned potential PET-MAD choosing the steps, 2 runs (133 atoms): 350 to 385 s each on 16 vCPUs (AMD EPYC, Intel Xeon).", "r²SCAN+rVV10 single point on a slab in our DFT code, with a search for lower electronic states (133 atoms): 491 s on 32 vCPUs (AMD EPYC).", "optB88-vdW single point on a slab in our DFT code, with a search for lower electronic states (133 atoms): 356 s on 32 vCPUs (AMD EPYC).", "RPBE single point on a slab in our DFT code, with a search for lower electronic states (133 atoms): 260 s on 32 vCPUs (AMD EPYC)."]}